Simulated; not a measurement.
{"material": "amorphous Si₅₈B₂₃P₁₉ oxide", "nominal_atomic_percent": {"B": 7.72, "O": 66.44, "P": 6.38, "Si": 19.46}, "how_its_cells_were_made": "The learned potential PET-MAD-S 1.6 cooled 6 melts of about 99 atoms (starting temperature 4300 to 4500 K) at 120 K/ps, with its pressure corrected to DFT's, to 45% of their starting temperature, and then to 300 K in a few ps. VASP, in r²SCAN+rVV10 without spin, then relaxed each glass's atoms and volume at 0 K. Springs kept the hot anions from pairing. So fast a quench leaves more disorder than a real glass has, and the composition may really crystallise or unmix.", "cell": "Number 6 of 6. One cell's values scatter about the glass's.", "atoms_in_the_cell": {"B": 8, "O": 67, "P": 6, "Si": 20}, "structure": {"method": "A learned potential's quench, last relaxed in r²SCAN+rVV10 by our DFT code.", "cubic_cell_side_angstrom": 11.303, "positions_angstrom": {"B": [[3.52, 9.27, 5.16], [1.44, 6.68, 1.34], [10.89, 6.81, 8.89], [7.5, 7.37, 5.63], [5.84, 11.08, 3.19], [2.77, 0.1, 4.74], [6.75, 5.08, 4.56], [1.82, 2.21, 3.97]], "O": [[5.34, 0.56, 2.18], [4.62, 7.9, 9.56], [7.33, 3.9, 5.15], [5.16, 3.84, 6.28], [4.83, 9.08, 5.05], [2.33, 1.4, 4.96], [9.71, 10.92, 0.07], [4.58, 5.77, 1.27], [6.4, 7.76, 0.03], [3.29, 1.89, 9.76], [8.17, 0.52, 1.9], [1.59, 1.14, 7.92], [6.04, 4.9, 3.43], [9.63, 2.17, 10.84], [9.73, 9.83, 2.32], [0.49, 5.73, 8.87], [6.19, 5.71, 9.4], [11.04, 11.06, 4.29], [7.84, 3.94, 10.29], [6.79, 1.86, 6.38], [2.15, 7.47, 2.21], [10.03, 3.98, 8.95], [4.88, 9.95, 0.12], [2.05, 5.62, 0.72], [1.65, 1.78, 2.68], [0.12, 6.88, 1.11], [10.68, 7.51, 7.77], [8.4, 7.35, 6.65], [8.84, 9.37, 8.36], [0.84, 10.66, 1.92], [8.27, 0.42, 9.26], [3.07, 0.32, 0.89], [3.04, 10.5, 5.7], [3.13, 3.31, 7.65], [3.71, 5.51, 10.3], [10.05, 4.79, 0.16], [7.87, 9.52, 0.85], [7.19, 3.89, 7.72], [5.29, 1.22, 11.03], [6.88, 6.17, 5.31], [2.57, 8.34, 4.78], [0.81, 10.01, 8.1], [5.29, 0.95, 8.49], [7.15, 8.47, 4.97], [1.11, 3.38, 9.32], [6.51, 9.71, 9.42], [5.89, 9.76, 2.92], [3.4, 4.95, 3.34], [5.39, 3.23, 9.58], [0.3, 4.0, 6.97], [6.19, 0.3, 4.43], [10.23, 7.06, 10.05], [8.7, 0.37, 5.28], [8.8, 7.0, 0.9], [9.96, 9.4, 6.0], [1.16, 6.16, 4.18], [3.5, 3.55, 0.62], [2.93, 10.96, 3.43], [7.0, 7.63, 2.66], [10.94, 0.63, 9.29], [10.79, 0.5, 6.83], [1.45, 3.49, 4.27], [0.25, 8.58, 3.6], [2.88, 5.15, 5.81], [4.78, 7.21, 3.53], [4.2, 5.83, 7.84], [7.03, 10.72, 7.01]], "P": [[4.85, 1.74, 9.64], [6.62, 3.35, 6.39], [3.47, 4.99, 0.46], [8.81, 10.64, 1.35], [0.17, 4.27, 8.39], [0.42, 0.1, 8.03]], "Si": [[1.57, 7.68, 3.74], [9.58, 0.7, 10.17], [7.6, 10.42, 8.5], [4.69, 6.32, 9.3], [10.11, 10.96, 5.6], [2.26, 2.42, 8.64], [7.14, 0.37, 5.71], [2.13, 0.31, 2.18], [9.48, 8.44, 7.2], [10.13, 6.42, 0.25], [6.66, 4.19, 9.27], [4.73, 5.75, 2.92], [3.8, 4.56, 6.94], [9.42, 3.71, 10.46], [5.89, 8.41, 3.85], [11.16, 10.03, 3.04], [2.17, 4.91, 4.4], [5.61, 8.87, 10.46], [7.51, 7.93, 1.2], [4.67, 0.12, 0.77]]}}, "density": {"method": "The volume that VASP's r²SCAN+rVV10 gave after the learned potential's quench.", "known_error": "It was 4% from the measured density (root mean square) in 45 oxide glasses and dense films.", "g_per_cm3": 2.19}, "thermal_conductivity": {"method": "Calculated by the harmonic theory of Allen and Feldman, in r²SCAN+rVV10 without spin, by our plane-wave PAW DFT code. That relaxed the cell's atoms again at its volume, to 0.003 eV/Å, and found its force constants by perturbation theory, at 500 eV and Γ. They were interpolated to 4×4×4 wavevectors, with the long-ranged forces of the Born charges. A mode's diffusivity sums its couplings to the others by the heat flux, and we gave that sum's delta function a Gaussian's standard deviation of 1.6 meV, which is four spacings of the lower half of the modes. The modes have Bose–Einstein statistics, and the structure is frozen at every temperature. Anharmonicity, the long free paths of sound waves, any electrons' heat and a film's interfaces are left out.", "known_error": "It usually reads low, and it failed its check on films. For about 55 bulk oxide glasses at room temperature, it gave a median 0.8 of the measured value, and 0.65 to 1.1 for eight in ten. About a quarter of those were measured as diffusivities, which we multiplied by our own heat capacities. For 19 oxide and nitride films the median was 0.8 too, but that range was 0.5 to 1.6, and it predicted the changes between one laboratory's films no better than assuming none. In–Zn and In–Ga–Zn oxides read 0.45 to 0.75, and no oxide of Hf or Zr could be checked. Other temperatures are nearly unchecked, and the cold values can be much lower still, as Si₃N₄'s was at 100 K.", "cautions": ["Some of these results are doubtful; see the notes after them."], "at_300_k_w_per_m_k": 0.769, "along_x_y_and_z_at_300_k_w_per_m_k": [0.705, 0.824, 0.778], "by_temperature_w_per_m_k": {"100 K": 0.385, "150 K": 0.53, "200 K": 0.634, "250 K": 0.711, "300 K": 0.769, "400 K": 0.851, "500 K": 0.904, "600 K": 0.94}, "notes_on_the_results": {"cautions": ["In this cell, some interpolated modes away from Γ are imaginary, and are left out."]}}, "dielectric_response": {"method": "Perturbation theory in r²SCAN+rVV10 by our DFT code, on a shifted 2×2×2 mesh, with the ions' part from the harmonic modes at Γ. One soft mode can dominate that part in a cell.", "known_error": "These weren't themselves checked against measurements. In 356 oxide cells both constants were a median 2% above those of a method in VASP, whose static constant erred by about 25% against measured oxides. That one was 1.6 to 1.8 times too high for five of nine films with much La or Zr, and only 0.4 to 0.6 of the four highest measured constants, those of Nb₂O₅, SrTa₂O₆, LaLuO₃ and a bismuth borate.", "electronic_dielectric_constant": 2.16, "static_dielectric_constant": 3.93, "mean_born_charges_e": {"B": 2.21, "O": -1.56, "P": 3.4, "Si": 3.31}}, "run_times": ["r²SCAN+rVV10 relaxation, perturbation theory with a field and Allen–Feldman sums in our DFT code (101 atoms): 443 s on 16 vCPUs (AMD EPYC)."]}